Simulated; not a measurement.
{"molecule": "WCp(CO)", "what": "The cross section and rate for the ionisation of carbonyl(cyclopentadienyl)tungsten by electrons, with its polarisability, in the gas", "formula": "C6H5OW", "ligands": {"Cp": "cyclopentadienyl", "CO": "carbonyl"}, "about": "Each species is calculated as one molecule in vacuum, in its lowest form found. Molecules are chosen to fill series, and some have never been made.", "series": ["The ions of MCp(CO), in the gas", "The ions of WCp(CO)ₙ, in the gas"], "method": {"structure": "The lowest form found of the neutral, a sextet, from starts that the learned potential OrbMol-v2 proposed. It was relaxed in ωB97X-D3(BJ), in PySCF.", "cross_section": "The binary-encounter-Bethe (BEB) model of Kim and Rudd (Phys. Rev. A 50, 3954), a formula with no fitted constant, on the binding and kinetic energies of Hartree–Fock orbitals from PySCF 2.15.1. Those are in def2-TZVP. The level with the largest share (96%) of the orbital that ωB97X-D3(BJ)'s ion lacks is moved to ωB97M-V's vertical ionisation energy, as is any that lies above that, and the others keep Hartree–Fock's energies, which are often too deep. The rates depend strongly on those levels, so they're rougher than the peak. It's the total over all the ions that a collision gives, but leaves out excitation followed by autoionisation. Orbitals of like energies are listed together. Atoms beyond Ne have that basis uncontracted, and SBKJC core potentials, after Huo and Kim (Chem. Phys. Lett. 319, 576). Ionisation from those cores is left out.", "on_G₀W₀'s_levels": "The same sum, on ωB97X-D3(BJ)'s orbitals in that basis, with their binding energies from PySCF's G₀W₀ (density-fitted, by analytic continuation), and with no level moved. Each estimates a band of the photoelectron spectrum, without spin–orbit coupling, though beyond about 20 eV a real band often breaks up into satellites. Levels that DFT puts deeper than 40 eV only keep DFT's energies, and are marked so. A level's make-up is Löwdin's, in the free atoms' orbitals. Each spin has levels of its own, which only roughly stand for the ion's multiplets.", "dipole_and_polarisability": "ωB97M-V without its VV10 term, in PySCF, with all electrons in x2c-TZVPPall and diffuse functions. The polarisability is the electronic part alone, from the dipole in small static fields."}, "checks_against_measurements": ["On 1 measured peak cross section of a transition metal's compound, BEB on Hartree–Fock's levels is off by 0.30 Å² (2.0%), but that is too few to judge. BEB on G₀W₀'s levels is off by 9.7%.", "The rates, and the cross sections away from the peak, aren't checked.", "On 23 measured first photoelectron bands of transition metals' compounds (mostly closed shells), G₀W₀ is off by a mean of 0.25 eV (2.6%) and at most 0.7 eV, which passes the limit of 5% that was set beforehand. Their deeper levels aren't checked.", "On 16 measured polarisabilities (of hydrides, halides, three metallocenes and OsO4), ωB97M-V is off by a mean of 0.31 Å³ (3.6%), which passes the limit of 6% that was set beforehand, as do its trends. It had no case like this one, so this counts as unchecked."], "doubts": ["Some of these results are doubtful; see the notes after them."], "vertical_ionisation_energy_eV": {"ωB97M-V": 7.08, "PBE0-D3(BJ)": 7.09, "r²SCAN-D4": 7.09, "B2GP-PLYP-D3(BJ)": 6.95, "CCSD(T)": 7.05}, "Hartree–Fock_orbitals_[binding_eV,kinetic_eV,electrons]": [[7.6, 32.0, 2, "moved to the ionisation energy"], [9.3, 30.5, 1], [9.9, 42.7, 2], [10.0, 30.2, 2], [11.2, 33.9, 2], [15.0, 35.9, 3], [15.0, 48.7, 2], [15.1, 30.5, 1], [15.1, 36.6, 2], [15.9, 34.0, 4], [16.7, 41.9, 1], [17.2, 55.3, 2], [17.7, 45.4, 1], [20.0, 28.4, 2], [20.4, 63.5, 1], [20.9, 35.8, 4], [21.5, 62.4, 1], [27.0, 41.3, 4], [32.8, 38.3, 2], [38.8, 75.0, 1], [40.0, 78.3, 1], [49.6, 51.2, 2], [51.1, 49.3, 1], [55.5, 48.8, 3], [91.2, 36.9, 1], [94.8, 36.0, 1], [306.8, 435.9, 12], [560.8, 794.5, 2]], "BEB_cross_section_Å²": {"8 eV": 0.279, "10 eV": 0.945, "12 eV": 2.2, "15 eV": 4.01, "20 eV": 7.54, "30 eV": 12.9, "50 eV": 17.3, "70 eV": 18.3, "100 eV": 17.9, "200 eV": 14.3, "500 eV": 8.45, "1000 eV": 5.15}, "its_peak": {"eV": 74, "Å²": 18.3}, "BEB_rate_coefficient_for_Maxwellian_electrons_m³_per_s": {"kT = 2 eV": {"value": 1.2e-15, "with_the_methods'_highest_and_lowest_ionisation_energies": [1.2e-15, 1.3e-15]}, "kT = 3 eV": {"value": 6.6e-15, "with_the_methods'_highest_and_lowest_ionisation_energies": [6.6e-15, 6.9e-15]}, "kT = 5 eV": {"value": 3.2e-14, "with_the_methods'_highest_and_lowest_ionisation_energies": [3.2e-14, 3.3e-14]}, "kT = 10 eV": {"value": 1.4e-13, "with_the_methods'_highest_and_lowest_ionisation_energies": [1.4e-13, 1.4e-13]}}, "on_G₀W₀'s_levels": {"G₀W₀_levels_[binding_eV,kinetic_eV,electrons,make-up]": [[7.1, 38.2, 2, "47% C 2p, 32% W 5d"], [8.0, 42.0, 2, "93% W 5d"], [8.2, 30.5, 1, "56% W 5d, 38% W 6s"], [9.8, 32.2, 2, "83% C 2p"], [10.5, 34.8, 2, "66% C 2p, 28% W 5d"], [13.1, 41.2, 1, "59% C 2p"], [13.7, 37.3, 5, "75% C 2p"], [13.9, 50.8, 2, "63% O 2p, 33% C 2p"], [14.5, 35.9, 5, "65% C 2p, 21% H 1s"], [14.8, 52.1, 2, "63% O 2p, 30% C 2p"], [15.3, 43.8, 1, "44% C 2p, 27% O 2p"], [17.4, 62.6, 1, "42% O 2p, 22% C 2s"], [18.0, 39.6, 1, "41% C 2p"], [18.1, 28.5, 1, "51% C 2p, 28% H 1s"], [18.3, 48.3, 1, "25% C 2s, 23% C 2p"], [18.6, 36.7, 4, "48% C 2p, 25% C 2s"], [23.2, 42.1, 4, "55% C 2s, 29% C 2p"], [27.6, 38.8, 2, "62% C 2s, 25% C 2p"], [33.2, 77.7, 2, "58% O 2s"], [46.8, 50.3, 3, "98% W 5p", "DFT's"], [49.2, 49.4, 3, "98% W 5p", "DFT's"], [82.9, 37.3, 1, "96% W 5s", "DFT's"], [84.6, 36.9, 1, "96% W 5s", "DFT's"], [280.7, 435.4, 12, "99% C 1s", "DFT's"], [524.1, 793.7, 2, "100% O 1s", "DFT's"]], "BEB_cross_section_Å²": {"8 eV": 0.234, "10 eV": 1.37, "12 eV": 2.85, "15 eV": 5.14, "20 eV": 9.54, "30 eV": 15.7, "50 eV": 20.4, "70 eV": 21.3, "100 eV": 20.6, "200 eV": 16.3, "500 eV": 9.58, "1000 eV": 5.81}, "its_peak": {"eV": 71, "Å²": 21.3}, "BEB_rate_coefficient_for_Maxwellian_electrons_m³_per_s": {"kT = 2 eV": 1.6e-15, "kT = 3 eV": 8.5e-15, "kT = 5 eV": 4e-14, "kT = 10 eV": 1.7e-13}, "agreement": "Its first level, at 7.11 eV, is within 1% of ωB97M-V's vertical ionisation energy without its spin–orbit shift. Its peak is 16% above that on Hartree–Fock's levels, and its rate at kT = 3 eV is 27% above theirs."}, "in_ωB97M-V": {"dipole_moment_D": 3.7, "mean_polarisability_Å³": 16.7}, "atoms_in_ωB97X-D3(BJ)_Å": "W 0.000 0.000 0.000; C 0.635 2.280 -0.214; C 0.787 1.671 -1.494; C -0.504 1.267 -1.946; C -1.453 1.626 -0.944; C -0.749 2.252 0.126; H 1.436 2.702 0.393; H 1.723 1.547 -2.038; H -0.727 0.780 -2.894; H -2.529 1.461 -0.993; H -1.192 2.649 1.038; C 0.251 -1.782 0.874; O 0.398 -2.820 1.381", "notes_on_the_results": {"doubts": ["The methods disagree on the spin of WCp(CO): the doublet is lower in B2GP-PLYP-D3(BJ), by up to 0.29 eV. The relaxed WCp(CO) is taken as the sextet in every method."]}, "run_times": ["ωB97X-D3(BJ) relaxations of a neutral species, with its vibrations, and its single points in four functionals and with spin–orbit coupling, and its ions at that structure, its Hartree–Fock orbitals and its dipole in small fields, in PySCF (13 atoms): 2,792 s on 8 vCPUs (AMD EPYC).", "ωB97X-D3(BJ) single points of a neutral and its cation, with the neutral's Hartree–Fock orbitals and G0W0 levels, in PySCF (13 atoms): 176 s on 8 vCPUs (AMD EPYC)."]}